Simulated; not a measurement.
{"formula": "Rb4ScNp3S8", "space_group": "R-3m", "property": "refractive index and optical absorption", "method": {"name": "r²SCAN+rVV10 by independent particles, moved to HSE06's gap, without excitons, local fields, phonons or spin–orbit coupling", "program": "dft", "known_error": "In our test on PbTe, whose gap spin–orbit coupling nearly closes, this method falsely made it a solar cell of 28% efficiency."}, "notes": ["Spin–orbit coupling, which is left out, splits a partly filled f shell, and may change the gap and this spectrum markedly.", "The onsets share the error of HSE06's gap. We have no test on such magnets, and in our tests on four magnetic dioxides of actinides HSE06 missed the measured gap by 0.3 eV on average.", "The remaining notes are on the crystal's structure and ground state.", "A partly filled 5f shell has several states in r²SCAN, and a calculation can end in one that is up to 0.1 eV per atom above the lowest, with another gap and another ranking of the magnetic orders.", "The ground state's moments on neptunium are the spins alone, without the orbital moments that spin–orbit coupling brings. The real moments on neptunium, and their order, may be quite different, or they may vanish.", "r²SCAN puts the filled 5f levels of neptunium too high and the empty ones too low, so the real gap may be much wider than r²SCAN's.", "The ground state's two gaps alone don't show whether spin–orbit coupling has inverted the bands.", "With spin–orbit coupling a gap in r²SCAN+rVV10 is usually too narrow, unless the bands are inverted, so it needn't be nearer the real one than the gap without.", "r²SCAN+rVV10 can choose the wrong magnetic order, or give one to a crystal that really has none."], "caution": "Some of these results are doubtful; see the notes after them.", "structure": {"cell": {"a": 8.183, "c": 22.739}, "sites": [["Rb", "3a", 0, 0, 0], ["Rb", "9e", 0.5, 0, 0], ["Sc", "3b", 0, 0, 0.5], ["Np", "9d", 0.5, 0, 0.5], ["S", "6c", 0, 0, 0.2328], ["S", "18h", 0.1583, 0.8417, 0.5637]], "relaxed_in": "r²SCAN+rVV10", "starting_structure": "a calculated one from the Alexandria database"}, "values": {"refractive_index_at_long_wavelengths": 2.45, "electronic_permittivity": 5.99, "refractive_index_at_589_nm": 2.83, "refractive_index_at_589_nm_by_polarisation": {"across c": 3.11, "along c": 2.26}, "birefringence_at_long_wavelengths": 0.452, "birefringence_at_589_nm": 0.852, "abbe_number": null, "onset_of_direct_absorption_at_1_per_μm_eV": 1.3, "onset_above_band_gap_eV": 0.08, "onset_of_direct_absorption_at_10_per_μm_eV": 1.94, "direct_absorption_at_589_nm_per_μm": 17, "efficiency_of_an_ideal_solar_cell_0.5_μm_thick_by_direct_absorption_percent": 30.1}, "ground_state": {"method": "r²SCAN+rVV10", "program": "dft", "energy_above_hull_meV_per_atom": 12, "magnetic_order": "ferromagnetic", "kind_of_order_is_decided_in_this_method": false}, "notes_on_the_results": {"notes": ["Spin–orbit coupling takes much of r²SCAN+rVV10's gap, so this spectrum, which lacks it, may be far from the real one.", "Every transition is moved up by 0.85 eV, which makes the least direct gap 1.22 eV, as in HSE06. That is also its band gap. The calculated cell is nearly 4 copies of a smaller one, whose bands it folds together, so the least direct gap here may be an indirect gap of that smaller cell.", "The transition across r²SCAN+rVV10's least direct gap, at Γ in this cell's folded zone, is weak: its Kane energy 2|p|²/m is 0.17 eV, as a mean over polarisations (0.26 across c and 0.00 along c). That is summed over the 2 transitions within about 0.03 eV of the lowest. The first transition at that point whose mean Kane energy is 1 eV or more lies 0.32 eV higher.", "Some polarisation reaches 1 per μm at 1.28 eV, and at 1.97 eV all of them do, a spread of 0.69 eV. By axis, it is first reached at 1.28 eV across c and 1.97 eV along c.", "Up to 8 eV, the mean ε₂, smoothed by 0.1 eV, has peaks of 4.7 at 2.2 eV, 5.0 at 5.3 eV and 4.6 at 6.7 eV.", "Light of 589 nm lies above the direct gap, so the index there is the real part of a complex one, which we haven't tested and which can change fast with the wavelength. The mean index doesn't rise from 656 nm to 486, where it is 2.70 and 1.99, so it has no Abbe number.", "Sunlight (AM1.5G) offers 38.9 mA/cm² above the band gap of 1.22 eV, of which a film 500 nm thick on a mirror, with no reflection at its front, absorbs 35.3. With only the radiative loss of a perfect absorber with that gap, a film's efficiency would be 30.1%. That is as uncertain as the absorption near the edge.", "The shift exceeds the gap that it corrects, so the strength of the absorption near the edge is uncertain. Where that absorption is strong, the index is uncertain too, even at long wavelengths. In a magnet one shift for all transitions is crude, and those within an ion's own shell, which colour many such crystals, are missing. With Np, spin–orbit coupling could lower the edge by anything from almost nothing to about 1.2 eV, and no value from this spectrum is corrected for that. If p, d or f levels of Np form a band edge, spin–orbit coupling mixes them, which can brighten a weak or forbidden transition, though not one that parity forbids, and can shrink the spread between polarisations. r²SCAN+rVV10 misplaces the f levels of Np, so the transitions from or to them are unreliable.", "The remaining notes are on the crystal's structure and ground state.", "The magnetic order is undecided, since the lowest states are too close to rank with confidence.", "The gap depends on the order: in r²SCAN+rVV10 and on the same k-points, another state, with opposed spins and no net moment, has a gap that is 0.12 eV wider."]}, "run_times": {"this_property": ["HSE06 single point with band energies, 2 runs (16 atoms, 16 k-points, bands at 2 k-points, spin-polarised): 2.5 to 7.8 min each on 16 vCPUs (Intel Xeon).", "PBEsol+U single point, with its SCF unconverged (16 atoms, 9 k-points, spin-polarised): 75 s on 4 vCPUs (Intel Xeon).", "PBEsol+U single point, 2 runs (16 atoms, 9 k-points, spin-polarised): 9 s to 4.3 min each on 4 vCPUs (Intel Xeon).", "PBEsol+U search for the lowest filling of the orbitals (16 atoms, 9 k-points, spin-polarised, light settings): 94 s on 4 vCPUs (Intel Xeon).", "r²SCAN+rVV10 single point with independent-particle optics, 2 runs (16 atoms, 98 k-points, spin-polarised): 2.2 min (1 k-point for the optics, 62 empty bands) and 6.2 min (120 empty bands, k·p interpolation between the k-points) on 16 vCPUs.", "Together these used 5.5 vCPU-hours."]}}